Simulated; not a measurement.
{"formula": "VOF", "space_group": "C2", "property": "effective masses", "method": {"name": "r²SCAN+U without spin–orbit coupling or phonons, as the bare bands' conductivity masses, averaged over each edge's carriers at 300 K", "program": "The DFT code and BoltzTraP2 26.3.1"}, "notes": ["A carrier's mass is the harmonic mean over directions.", "The distance to the next band is the least at one k-point, among the states within 0.1 eV of the edge.", "A density-of-states mass is that of one band with both spins which would hold as many carriers.", "The moments are held in their order, which a real crystal may have lost at 300 K. Another order, even of nearly the same energy, can halve or double a heavy mass.", "These masses can depend strongly on the U, and with the same U two codes differed by a quarter in one of our tests. Real carriers in such a crystal may hop as small polarons, which are left out.", "The remaining notes are on the crystal's structure and ground state.", "In our tests on oxides, the gap in r²SCAN with a U missed measured ones by 0.5 eV on average, and was about as often too wide as too narrow.", "r²SCAN+U can choose the wrong magnetic order, or give one to a crystal that really has none."], "caution": "Some of these results are doubtful; see the notes after them.", "values": {"electron_mass_mₑ": 6.7, "electron_masses_by_direction_mₑ": {"at 9° from the normal to the bc plane": 5.2, "along b": 6.2, "at 9° from c": 11}, "electron_density_of_states_mass_mₑ": 6.0, "effective_density_of_conduction_states_at_300_K_per_cm3": 3.7e+20, "conduction_bottom_at": "Γ", "distance_to_the_next_conduction_band_of_its_spin_eV": 0.0, "distance_to_the_conduction_bottom_of_the_other_spin_eV": 1.43, "hole_mass_mₑ": 13, "hole_masses_by_direction_mₑ": {"at 5° from the normal to the bc plane": 8.8, "along b": 12, "at 5° from c": 34}, "hole_density_of_states_mass_mₑ": 6.9, "effective_density_of_valence_states_at_300_K_per_cm3": 4.6e+20, "valence_top_at": "Γ", "distance_to_the_next_valence_band_of_its_spin_eV": 0.1, "distance_to_the_valence_top_of_the_other_spin_eV": 2.32}, "structure": {"cell": {"a": 6.538, "b": 6.564, "c": 12.294, "beta": 90.05}, "sites": [["V", "2a", 0, 0, 0], ["V", "2b", 0, 0.0611, 0.5], ["V", "4c", 0.0009, 0.061, 0.2492], ["V", "4c", 0.03, 0.5223, 0.6254], ["V", "4c", 0.0303, 0.5311, 0.1247], ["O", "2a", 0, 0.7124, 0], ["O", "2b", 0, 0.3448, 0.5], ["O", "4c", 0.0014, 0.3474, 0.2492], ["O", "4c", 0.1818, 0.0298, 0.8755], ["O", "4c", 0.185, 0.0367, 0.3745], ["F", "2a", 0, 0.3212, 0], ["F", "2b", 0, 0.7381, 0.5], ["F", "4c", 0.0017, 0.74, 0.2499], ["F", "4c", 0.2098, 0.0291, 0.1249], ["F", "4c", 0.211, 0.0527, 0.6254]], "relaxed_in": "r²SCAN+U (U = 1 eV on V)", "starting_structure": "a calculated one from the Alexandria database"}, "ground_state": {"method": "r²SCAN+U", "program": "dft", "energy_above_hull_meV_per_atom": 7, "magnetic_order": "ferromagnetic"}, "notes_on_the_results": {"notes": ["The gap of these bands, 0.81 eV, is well under HSE06's, 2.23, but HSE06 can overstate the gaps of such compounds, so either may be the nearer.", "The remaining notes are on the crystal's structure and ground state.", "The crystal lies 7 meV per atom above another structure of this formula, one from our own calculations in space group Pmn2_1."], "on_the_method": {"known_error": "We have no test on magnets or on bands as narrow as its electrons' and holes', whose masses depend strongly on the functional and the U, and whose real carriers often hop as small polarons."}}, "run_times": {"this_property": ["r²SCAN+U single point with band energies, 7 runs (24 atoms, 144 k-points, spin-polarised): from 24 s (bands at 5 k-points) to 2.9 min (bands at 282 k-points) on 16 vCPUs, summing to 9.3 min.", "BoltzTraP2, band interpolation and Boltzmann transport (24 atoms, 10 bands, 587 irreducible k-points): 23 s on 4 vCPUs (AMD EPYC).", "Together these used 2.5 vCPU-hours."]}}